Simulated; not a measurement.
{"formula": "TiB", "space_group": "Pnma", "property": "relaxed structure and ground state", "method": {"name": "MS2", "program": "VASP 6.6.1", "in_general": "The crystal is relaxed with density functional theory in VASP, a plane-wave PAW code, using MS2, a meta-GGA functional, with spin. DFT starts from a learned potential's guess (PET-MAD or PET-OMat) where that lies near the starting structure, and from the starting structure too where the guess goes far. A few collinear magnetic orders are tried wherever a moment survives, and the relaxation keeps the starting symmetry unless such an order lowers it. All this is at 0 K, for perfectly ordered crystals, without zero-point energy, spin–orbit coupling, a Hubbard U or long-range dispersion forces. VASP gives the energies, forces and stresses, and our own optimiser moves the atoms and the cell, with the stress corrected for the finite cutoff. In our tests, runs on one structure settled in states up to 0.17 eV per atom apart, and volumes were up to 8% too small."}, "structure": {"cell": {"a": 6.099, "b": 3.038, "c": 4.542}, "sites": [["Ti", "4c", 0.1772, 0.25, 0.1215], ["B", "4c", 0.0302, 0.25, 0.5992]], "relaxed_in": "MS2", "starting_structure": "a measured one from the Crystallography Open Database", "before_relaxation": {"space_group": "Pnma", "cell": {"a": 6.12, "b": 3.06, "c": 4.56}, "sites": [["Ti", "4c", 0.177, 0.25, 0.123], ["B", "4c", 0.029, 0.25, 0.603]]}}, "values": {"volume_Å3_per_atom": 10.52, "density_g_per_cm3": 4.63, "formation_energy_eV_per_atom": -0.845, "band_gap_eV": 0.0, "magnetic_order": "none"}, "measured": ["Measured at an unlisted temperature: a = 6.120 Å, b = 3.060 Å and c = 4.560 Å (Wyckoff, Crystal Structures, volume 1, 1963; COD 9008946). The relaxed volume is 1.4% smaller. In the measured cell, the relaxed fractional coordinates put every atom within 0.02 Å of its measured place."], "notes_on_the_results": {"notes": ["Relaxed TiB: space group Pnma, 8 atoms in the primitive cell, 10.52 Å³ per atom, 4.63 g/cm³", "Neighbours: Ti has 7 B (5 at 2.35, 1 at 2.37 and 1 at 2.54 Å) and 10 Ti at 2.86 to 3.27 Å. B has 2 B at 1.80 Å (115° apart) and 7 Ti (5 at 2.35, 1 at 2.37 and 1 at 2.54 Å).", "Formation energy: −0.845 eV per atom, from hcp Ti (space group P6_3/mmc) and α-rhombohedral B (space group R-3m).", "Magnetism: no moments. No lower state came from starting with parallel spins.", "Band gap (MS2): none, so it is a metal. The density of states at the Fermi level, averaged over about 0.1 eV, is 0.45 per eV per atom."]}, "run_times": {"this_calculation": ["VASP, MS2 single point, 4 runs (8 atoms): from 91 s (48 k-points, spin-polarised, light settings) to 2.6 min (280 k-points, spin-polarised, light settings) on 4 vCPUs (AMD EPYC), summing to 8.1 min.", "The learned potential PET-OMat, finite-difference Hessian to precondition DFT's relaxation, 2 runs (8 atoms): 8 to 9 s each on 4 vCPUs.", "VASP, MS2 relaxation, 2 runs (8 atoms, 3 steps): 2.1 min (240 k-points) and 3.4 min (540 k-points) on 16 vCPUs (AMD EPYC).", "VASP, MS2 single point with band energies (8 atoms, 540 k-points, bands at 212 k-points): 2.5 min on 16 vCPUs (Intel Xeon).", "Together these used 2.7 vCPU-hours."]}}